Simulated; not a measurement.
{"formula": "TlCu2Te2", "space_group": "I4/mmm", "property": "electric field gradients and quadrupole couplings", "method": {"name": "r²SCAN", "program": "dft", "known_error": "In our tests on 74 crystals, 83 quadrupole couplings of various elements lay typically 10% from the measured ones, and within 25% four times in five, though small ones can be far off."}, "notes": ["The gradients are for atoms at rest. Vzz is the tensor's principal value of largest size. A coupling is the size of eQVzz/h, for the isotope's tabulated quadrupole moment Q (Stone, IAEA, INDC(NDS)-0833, 2021).", "Spin–orbit coupling is left out, which can move the gradients at and beside Tl and Te. In our tests it moved some heavy elements' by next to nothing, and Bi's in Bi₂Se₃ by over half.", "We haven't compared a gradient at Tl with measurement, so the known error doesn't cover it."], "caution": "Some of these results are doubtful; see the notes after them.", "values": {"sites": {"Tl": {"Vzz_1e21_V_per_m2": -0.49, "asymmetry": 0.0}, "Cu": {"Vzz_1e21_V_per_m2": 0.81, "asymmetry": 0.0, "Vzz_axis": "along c", "isotope": "63Cu", "quadrupole_coupling_size_MHz": 4.33, "highest_NQR_line_MHz": 2.17}, "Te": {"Vzz_1e21_V_per_m2": -7.0, "asymmetry": 0.0}}}, "structure": {"cell": {"a": 4.013, "c": 15.53}, "sites": [["Tl", "2a", 0, 0, 0], ["Cu", "4d", 0, 0.5, 0.25], ["Te", "4e", 0, 0, 0.3578]], "relaxed_in": "r²SCAN", "starting_structure": "a calculated one from the Materials Project"}, "ground_state": {"method": "r²SCAN", "program": "dft", "energy_above_hull_meV_per_atom": 0, "magnetic_order": "none"}, "notes_on_the_results": {"notes": ["By Löwdin's projections, Cu's d orbitals hold 9.78 electrons, and dxy + dx²−y² − (dxz + dyz)/2 − dz² is +0.04, with z along the axis of Vzz. These counts move charge from anions to cations, so they compare only between sites with like neighbours, and to about 0.03 electron. A positive imbalance makes Vzz more positive, but uneven p orbitals, which aren't counted, often outweigh it.", "At Tl and Te, a coarser mesh of k-points may change the gradient by up to a quarter, or by 0.04 × 10²¹ V/m² where it is small."]}, "run_times": {"this_property": ["r²SCAN single point with electric field gradients, 2 runs (5 atoms): 14 s (1,600 k-points) and 23 s (3,087 k-points) on 4 vCPUs (AMD EPYC).", "r²SCAN single point (5 atoms, 800 k-points): 13 s on 4 vCPUs (AMD EPYC).", "Together these used 3.3 vCPU-minutes."]}}